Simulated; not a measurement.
{"formula": "FePd2Pt", "space_group": "P4/mmm", "property": "Bader charges", "method": {"name": "r²SCAN, with Bader's analysis of the density", "program": "our DFT code", "known_error": "In our tests on over 100 crystals, our DFT code's and VASP's mean charges of an element differed by 0.01 e in the median, and by about 0.3 e at most, in perchlorates, where our DFT code's match a calculation with all the electrons."}, "notes": ["A Bader charge is not an oxidation state: in a salt it's usually smaller, and in an alloy it also counts how the atoms share the space.", "Our own script averages the atoms' charges, and gives any maximum of the density on a bond between two like atoms of a non-metal or metalloid to those atoms.", "Electrons between the atoms, as in an electride, count as an atom's unless the density has a maximum there.", "The values leave out spin–orbit coupling.", "The remaining notes are on the crystal's structure and ground state.", "r²SCAN puts the magnetic metals Cr, Fe and Co too low in energy beside many of their compounds, so one that has been made can seem unstable, most of all where that element is among its competing phases.", "r²SCAN can give a metal moments that are too large, or that the real one lacks, and can choose the wrong order."], "caution": "The crystal's structure or ground state is in some doubt; see the notes after the results.", "values": {"mean_charges_e": {"Fe": 0.68, "Pd": -0.23, "Pt": -0.21}, "mean_basin_volumes_Å3": {"Fe": 10.7, "Pd": 15.2, "Pt": 16.7}}, "structure": {"cell": {"a": 2.731, "c": 7.734}, "sites": [["Fe", "1a", 0, 0, 0], ["Pd", "2h", 0.5, 0.5, 0.2328], ["Pt", "1b", 0, 0, 0.5]], "relaxed_in": "r²SCAN", "starting_structure": "a calculated one from the Alexandria database"}, "ground_state": {"method": "r²SCAN", "program": "our DFT code", "energy_above_hull_meV_per_atom": 77, "magnetic_order": "ferromagnetic", "kind_of_order_is_decided_in_this_method": false}, "notes_on_the_results": {"notes": ["The remaining notes are on the crystal's structure and ground state.", "The magnetic order is undecided, since the lowest states are too close to rank with confidence."]}, "run_times": {"this_property": ["Our DFT code, r²SCAN single point with Bader charges (4 atoms, 3,468 k-points, spin-polarised): 1.9 min on 4 vCPUs (Intel Xeon)."]}}